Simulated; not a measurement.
{"formula": "Ge2TeSe", "space_group": "R3m", "property": "dielectric response", "method": {"name": "r²SCAN perturbation theory for the field, and r²SCAN+rVV10 finite displacements for the vibrations, at 0 K", "program": "dft", "known_error": "In our tests against measurements, in r²SCAN, electronic permittivities of main-group and closed-shell compounds were typically 4% too high (65 crystals), and static ones from 20 to 40 were 16% off (20, mostly measured at room temperature)."}, "notes": ["The indices and the reflectance, at normal incidence, hold well below the gap and above the vibrations, and the polarisability is by Clausius and Mossotti's relation. A single permittivity is a mean over directions, and the single index and the reflectance follow from the mean electronic permittivity. The principal indices are listed lowest first, and the birefringence is their spread.", "Tensors have x along a and y in the plane of a and b, and a Born tensor is that of the atom at its site's listed position, with a row for each direction of the field. An element's sites are numbered in the structure's order.", "The listed frequencies are harmonic, at Γ and transverse, with each degenerate set given once. Stability away from Γ wasn't calculated.", "The static permittivity is for a cell that keeps its shape, so it leaves out any part from a piezoelectric strain.", "The remaining notes are on the crystal's structure and ground state.", "With spin–orbit coupling a gap in r²SCAN+rVV10 is usually too narrow, so it needn't be nearer the real one than the gap without."], "caution": "Some of these results are doubtful; see the notes after them.", "values": {"static_permittivity": 22.7, "electronic_permittivity": 15.7, "ionic_permittivity": 7.0, "refractive_index": 3.97, "principal_refractive_indices": [3.679, 4.102, 4.102], "birefringence": 0.423, "reflectance_below_the_gap": 0.357, "electronic_polarisability_Å3_per_formula_unit": 21.3, "static_permittivity_tensor": [[26.1, 0, 0], [0, 26.1, 0], [0, 0, 16.0]], "electronic_permittivity_tensor": [[16.8, 0, 0], [0, 16.8, 0], [0, 0, 13.5]], "born_charges_e": [{"site": "Ge1", "mean": 2.76, "tensor": [[3.7, 0, 0], [0, 3.7, 0], [0, 0, 0.88]]}, {"site": "Ge2", "mean": 2.04, "tensor": [[1.95, 0, 0], [0, 1.95, 0], [0, 0, 2.23]]}, {"site": "Te", "mean": -1.73, "tensor": [[-1.93, 0, 0], [0, -1.93, 0], [0, 0, -1.33]]}, {"site": "Se", "mean": -3.07, "tensor": [[-3.72, 0, 0], [0, -3.72, 0], [0, 0, -1.78]]}], "infrared_active_frequencies_cm-1": [52, 71, 149, 166, 204, 219], "permittivity_that_each_adds": [0.09, 0.37, 6.1, 0.0, 0.44, 0.0], "other_optical_frequencies_cm-1": [], "highest_polar_longitudinal_frequency_cm-1": 219}, "structure": {"cell": {"a": 3.941, "c": 23.933}, "sites": [["Ge", "3a", 0, 0, 0], ["Ge", "3a", 0, 0, 0.17], ["Te", "3a", 0, 0, 0.5681], ["Se", "3a", 0, 0, 0.3864]], "relaxed_in": "r²SCAN+rVV10", "starting_structure": "a calculated one from the Alexandria database"}, "ground_state": {"method": "r²SCAN+rVV10", "program": "dft", "energy_above_hull_meV_per_atom": 85, "magnetic_order": "none"}, "notes_on_the_results": {"notes": ["The least direct gap is only 1.17 eV in r²SCAN, whose gaps are usually too narrow, so the electronic permittivity and the figures that follow from it may be too large. In our tests r²SCAN's ε∞ was 7% above measurement in GaAs, but 29% in Cu₂O, whose band edge has d states.", "Of the 7.00 that the ions add to the mean permittivity, 6.10 comes from the vibration at 149 cm⁻¹ (kinetic energy 53% Ge and 42% Se). The lowest vibration that adds 0.1 or more is at 71 cm⁻¹ (37% Ge, 35% Se and 28% Te), and adds 0.37. The polar vibrations' mean frequency, weighted by what each adds and taken over inverse squares, is 139 cm⁻¹. That leaves out those under 71 cm⁻¹, which together add only 0.09.", "The lowest optical vibration's kinetic energy is 47% Ge, 27% Te and 26% Se, and the highest one's 62% Ge and 31% Se.", "Spin–orbit coupling more than halves the gap in r²SCAN+rVV10, so these values, which leave it out, may be far off.", "With so narrow a gap the electronic permittivity can be far off.", "The remaining notes are on the crystal's structure and ground state.", "Another structure of this formula, one from the Materials Project in space group R-3m, whose strongest bonds, judged by their lengths, form a three-dimensional network, lies 11 meV per atom below the crystal.", "In r²SCAN+rVV10, a gap as narrow as this crystal's is often half the real one, or less."]}, "run_times": {"this_property": ["r²SCAN+rVV10 finite-difference Γ-point phonons with their ground state (4 atoms, 256 k-points): 17 s on 16 vCPUs (AMD EPYC).", "r²SCAN DFPT permittivity and Born charges with their ground state (4 atoms, 256 k-points, 864-point k-mesh for the density and further k-points of its own for the field's response): 77 s on 4 vCPUs (AMD EPYC).", "Together these used 9.7 vCPU-minutes."]}}